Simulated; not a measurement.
{"formula": "SrY6OsBr12", "space_group": "R-3", "property": "relaxed structure and formation energy", "method": {"name": "r²SCAN+rVV10", "program": "dft", "known_error": "On compounds with a large volume per atom in our tests, it missed measured formation enthalpies by 0.06 eV per atom and volumes by 1.7% on average. Its competing phases and elements may have used any of our builds. Put on one zero, their energies agreed within 0.13 meV per atom in nine of ten, but about one magnetic run in fifty ended in another state."}, "notes": ["The values with spin–orbit coupling rest on a further run, with no atom moved and the spins started along c. All the others leave it out.", "The hull is built from a list of measured and predicted phases of these elements, in the same method. Most of those were relaxed by a learned potential and then loosely by DFT, which in a few left the potential's cell as it was.", "In our tests the cohesive energies of 22 transition metals missed by 0.4 eV per atom on average, and a compound carries its elements' errors in proportion.", "The states at the Fermi level are averaged over about 0.1 eV.", "A label such as Br1 counts that element's sites, in the structure's order.", "Our list of phases has no other structure of this formula, so none was compared.", "Without a U, r²SCAN+rVV10 can turn an insulating oxide or halide with moments into a metal.", "r²SCAN+rVV10 can give a metal moments that are too large, or that the real one lacks, and can choose the wrong order."], "caution": "Some of these results are doubtful; see the notes after them.", "structure": {"cell": {"a": 14.527, "c": 10.46}, "sites": [["Sr", "3a", 0, 0, 0], ["Y", "18f", 0.0439, 0.1685, 0.3552], ["Os", "3b", 0, 0, 0.5], ["Br", "18f", 0.0166, 0.5836, 0.1599], ["Br", "18f", 0.0488, 0.1819, 0.8199]], "relaxed_in": "r²SCAN+rVV10", "before_relaxation": {"source": "a guess, made by putting other elements into a known structure and scaling its cell", "space_group": "R-3", "cell": {"a": 14.973, "c": 10.582}, "sites": [["Sr", "3a", 0, 0, 0], ["Y", "18f", 0.045, 0.1636, 0.3546], ["Os", "3b", 0, 0, 0.5], ["Br", "18f", 0.0187, 0.5873, 0.1641], ["Br", "18f", 0.0509, 0.1828, 0.8313]]}}, "values": {"formation_energy_eV_per_atom": -1.874, "energy_above_hull_meV_per_atom": 1, "cohesive_energy_eV_per_atom": 4.59, "band_gap_eV": 0.0, "states_at_fermi_level_per_eV_per_atom": 0.22, "unenhanced_sommerfeld_coefficient_mJ_per_K2_per_mol_of_atoms": 0.52, "density_g_per_cm3": 4.61, "volume_Å3_per_atom": 31.86, "magnetic_order": "ferromagnetic", "kind_of_order_is_decided_in_this_method": false, "net_moment_μB_per_formula_unit": 2.0, "formation_energy_with_spin_orbit_eV_per_atom": -1.872, "band_gap_with_spin_orbit_eV": 0.0, "states_at_fermi_level_with_spin_orbit_per_eV_per_atom": 0.14, "dimensions_of_bonding": 3, "is_polar": false, "nearest_neighbours_Å": {"Y–Os": 2.67, "Y–Br": 2.9, "Sr–Br": 3.03}, "neighbours": {"Sr": "6 Br at 3.03 Å [SrBr₆ octahedron, angles 85 to 95°]", "Y": "1 Os at 2.67 Å and 5 Br at 2.90 to 3.01 Å", "Os": "6 Y at 2.67 Å [octahedron]", "Br1": "3 Y (1 at 2.90, 1 at 2.93 and 1 at 3.01 Å)", "Br2": "2 Y at 2.92 and 2.94 Å and 1 Sr at 3.03 Å"}, "shortest_distances_of_other_pairs_Å": {"Y–Y": 3.74}, "lowest_mixture_of_other_formulas": [{"formula": "Y4OsBr4", "space_group": "C2/c", "share_of_atoms": 0.45, "formation_energy_eV_per_atom": -1.464, "structure_is_from": "the Materials Project"}, {"formula": "YBr3", "space_group": "C2/m", "share_of_atoms": 0.4, "formation_energy_eV_per_atom": -2.13, "structure_is_from": "the Materials Project"}, {"formula": "SrBr2", "space_group": "P4/n", "share_of_atoms": 0.15, "formation_energy_eV_per_atom": -2.424, "structure_is_from": "the Materials Project"}], "energy_above_that_mixture_meV_per_atom": 1}, "notes_on_the_results": {"notes": ["DFT reaches this structure both by itself and after a learned potential has taken the relaxation's first steps. No distortion of lower symmetry was looked for, except any that an order of spins or orbitals brings, so the crystal may be unstable against one.", "A rougher run with slight opposed spins ended close enough in energy to parallel spins that those may not be the lowest, so the kind of order isn't decided.", "Through its 6 Br, Sr shares edges with 6 Y. Through its 5 Br, Y shares edges with 1 Sr and 1 Y, and corners with 6 Y (Y–Br–Y 80 to 173°). That count leaves out Os.", "The formation energy is relative to fcc Sr (ferromagnetic in r²SCAN+rVV10, unlike the real metal; the moments lower that metal by about 8 meV per Sr atom), hcp Y (ferromagnetic in r²SCAN+rVV10, unlike the real metal; the moments lower that metal by about 40 meV per Y atom), hcp Os and solid Br₂.", "Its Fermi level lies about 0.3 eV below a gap of about 0.5 eV, with 2 holes between them for every 20 atoms."]}, "run_times": {"relaxation_and_ground_state": ["The learned potential PET-MAD, first guess at the structure, which DFT may not use (20 atoms): 19 s on 4 vCPUs (AMD EPYC).", "r²SCAN+rVV10 single point, 12 runs: from 10 s to 58 s (both of those: 20 atoms, 54 k-points, spin-polarised, light settings) on 16 vCPUs (Intel Xeon), summing to 6.0 min.", "r²SCAN+rVV10 relaxation, 3 runs (20 atoms, 5 steps): from 24 s (4×4×4 k-mesh, spin-polarised) to 28 s (3×3×3 k-mesh, spin-polarised) on 16 vCPUs (Intel Xeon), summing to 78 s.", "r²SCAN+rVV10 single point with band energies, 3 runs (20 atoms, 162 k-points, spin-polarised): from 59 s (bands at 15 k-points) to 93 s (bands at 80 k-points) on 16 vCPUs (Intel Xeon), summing to 3.6 min.", "r²SCAN+rVV10 single point with density of states (20 atoms, 28 k-points, 224-point k-mesh for the density of states, spin-polarised): 36 s on 16 vCPUs (Intel Xeon).", "r²SCAN+rVV10+SOC single point with density of states (20 atoms, 28 k-points, 224-point k-mesh for the density of states): 44 s on 16 vCPUs (AMD EPYC).", "Together these used 3.3 vCPU-hours."]}}